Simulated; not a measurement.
{"formula": "Mg3Rh2Ga4", "space_group": "C2/m", "property": "relaxed structure and formation energy", "method": {"name": "r²SCAN", "program": "dft", "known_error": "On alloys and other crystals with few anions or none in our tests, it missed measured formation enthalpies by 0.05 eV per atom and volumes by 1.5% on average. Its competing phases and elements may have used any of our builds. Put on one zero, their energies agreed within 0.13 meV per atom in nine of ten, but about one magnetic run in fifty ended in another state."}, "notes": ["A learned potential took the relaxation's first steps, and DFT finished it. No distortion of lower symmetry was looked for, except any that an order of spins or orbitals brings, so the crystal may be unstable against one.", "The hull is built from a list of measured and predicted phases of these elements, in the same method. Most of those were relaxed by a learned potential and then loosely by DFT, which in a few left the potential's cell as it was.", "In our tests the cohesive energies of 22 transition metals missed by 0.4 eV per atom on average, and a compound carries its elements' errors in proportion.", "The states at the Fermi level are averaged over about 0.1 eV.", "A label such as Mg1 counts that element's sites, in the structure's order.", "The formation energy is relative to hcp Mg, fcc Rh and α-Ga.", "Our list of phases has no other structure of this formula, so none was compared."], "values": {"formation_energy_eV_per_atom": -0.491, "energy_above_hull_meV_per_atom": 27, "cohesive_energy_eV_per_atom": 3.53, "band_gap_eV": 0.0, "states_at_fermi_level_per_eV_per_atom": 0.35, "unenhanced_sommerfeld_coefficient_mJ_per_K2_per_mol_of_atoms": 0.82, "density_g_per_cm3": 6.28, "volume_Å3_per_atom": 16.38, "magnetic_order": "none", "dimensions_of_bonding": 3, "is_polar": false, "nearest_neighbours_Å": {"Rh–Ga": 2.56, "Mg–Rh": 2.64, "Mg–Ga": 2.75}, "neighbours": {"Mg1": "2 Rh at 2.64 Å, 6 Ga (4 at 2.82 and 2 at 3.10 Å) and 4 Mg at 3.14 Å", "Mg2": "7 Ga at 2.75 to 3.10 Å, 4 Rh (1 at 2.76, 2 at 3.05 and 1 at 3.15 Å) and 3 Mg (1 at 2.94 and 2 at 3.14 Å)", "Rh": "6 Ga at 2.56 to 2.63 Å and 5 Mg at 2.64 to 3.15 Å", "Ga1": "3 Rh (2 at 2.56 and 1 at 2.63 Å), 2 Ga at 2.74 and 2.78 Å and 5 Mg (2 at 2.79, 1 at 2.90 and 2 at 3.10 Å)", "Ga2": "3 Rh (1 at 2.58 and 2 at 2.60 Å), 3 Ga (2 at 2.65 and 1 at 2.78 Å) and 5 Mg at 2.75 to 3.10 Å"}, "lowest_mixture_of_other_formulas": [{"formula": "MgRhGa2", "space_group": "P2_1/c", "share_of_atoms": 0.778, "formation_energy_eV_per_atom": -0.572, "structure_is_by_analogy": true}, {"formula": "Mg3RhGa", "space_group": "Cmcm", "share_of_atoms": 0.139, "formation_energy_eV_per_atom": -0.434, "structure_is_by_analogy": true}, {"formula": "Mg2Ga", "space_group": "P-62c", "share_of_atoms": 0.083, "formation_energy_eV_per_atom": -0.154, "structure_is_from": "the Materials Project"}], "energy_above_that_mixture_meV_per_atom": 27}, "structure": {"cell": {"a": 9.69, "b": 4.312, "c": 7.348, "beta": 106.2}, "sites": [["Mg", "2a", 0, 0, 0], ["Mg", "4i", 0.4583, 0, 0.6779], ["Rh", "4i", 0.2481, 0, 0.2645], ["Ga", "4i", 0.1471, 0, 0.5624], ["Ga", "4i", 0.3051, 0, 0.9414]], "relaxed_in": "r²SCAN", "before_relaxation": {"source": "a calculated one from the Open Quantum Materials Database", "space_group": "C2/m", "cell": {"a": 9.76, "b": 4.372, "c": 7.367, "beta": 106.44}, "sites": [["Mg", "2a", 0, 0, 0], ["Mg", "4i", 0.4576, 0, 0.6774], ["Rh", "4i", 0.2486, 0, 0.2669], ["Ga", "4i", 0.1444, 0, 0.5646], ["Ga", "4i", 0.3067, 0, 0.9429]]}}, "notes_on_the_results": {"notes": ["The relaxed crystal is itself among the listed phases, one from OQMD.", "No lower state came from starting with parallel or opposed spins."]}, "run_times": {"relaxation_and_ground_state": ["The learned potential PET-MAD, first guess at the structure, which DFT may not use (9 atoms): 14 s on 4 vCPUs (AMD EPYC).", "r²SCAN single point, 3 runs (9 atoms): from 11 s (240 k-points, light settings) to 13 s (72 k-points, spin-polarised) on 4 vCPUs (AMD EPYC), summing to 35 s.", "r²SCAN single point, 8 runs: from 7 s (9 atoms, 240 k-points, spin-polarised, light settings) to 14 s (18 atoms, 120 k-points, spin-polarised, light settings) on 16 vCPUs (AMD EPYC), summing to 87 s.", "r²SCAN relaxation, 2 runs (9 atoms): 11 s (288 k-points, 7 steps) and 18 s (576 k-points, 5 steps) on 16 vCPUs (AMD EPYC).", "r²SCAN single point with band energies (9 atoms, 384 k-points, bands at 432 k-points): 14 s on 16 vCPUs (AMD EPYC).", "Together these used 38 vCPU-minutes."]}}